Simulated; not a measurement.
{"material": "amorphous SiO₂/largely crystalline HfO₂ with an oxide layer of U, at 10.9×10¹⁴ cations/cm²", "family": "thinner and thicker dipole layers between amorphous silica and largely crystalline hafnia", "design": {"dopant": "U", "codopant": null, "share": 50, "cations": 12}, "added_cations_1e14_per_cm2": {"U": 10.88}, "method": "Learned potentials made this structure. NEP89 quenched the two films, and PET-MAD relaxed them, and then, with every mass set to 25 u, melted the middle of the stack at 5000 K, held it at 3200 K for 4.5 ps, cooled it to 1400 K in 9 ps and then to 100 K, and relaxed it. r²SCAN at 500 eV (PAW, Γ point, dipole correction) then relaxed it for up to 12 steps, towards 0.12 eV/Å. Atoms tagged 0 stayed where the potentials put them, and those tagged 2 moved as one body. The undoped stacks' and crystalline oxides' values were calculated beforehand in the DFT code, with the same PAW files. A threshold shift is the vacuum step of a blank, which is the same stack with a layer of HfO₂, less this stack's. The blank's layer has as many cations as this one. What HSE06 adds to the blank is taken from a blank with eight. No cell was tested for whether bonds still join the silica to the hafnia.", "check_against_measurements": "At this dose the method failed its check. With La, Al and Y, mean shifts from the blank were 0.37 V off, where predicting no shift gives 0.29, though the three came out in the measured order. From the stack with no layer, which wasn't the check's zero, they were 0.20 V off. The measured values were interpolated or scaled from other doses, and the other elements and quantities are unchecked at this one. No measured shift was compared for U.", "limits": "There is no silicon channel, gate metal or fixed charge, and the layer was put at the interface by hand. The potentials have no explicit long-range electrostatics. PET-MAD's energies favour large dipoles more than r²SCAN's do, so it probably exaggerates differences between layers. The slab's free faces can set its gap. The melt's height is fixed by an assumed volume for each oxide, which the added thickness mostly repeats.", "note": "This is one small glass. Its step scatters from glass to glass by 0.6 to 1.2 V, depending on the layer, so only the mean of many is a prediction. A state's shares are as the DFT code divides it among the atoms, and another division would give other shares.", "zero_of_the_shifts": "The blank only adds HfO₂ to HfO₂, which should shift nothing, yet its vacuum step lies 0.41 ± 0.05 V from that of the stack with no layer, for an unknown cause. So the zero of these shifts is unsure by about that much, and those from the blank were mostly more negative than the measured ones. This layer's mean shift is negative from the blank and positive from the stack with no layer, so the calculation doesn't show which way it moves a threshold.", "threshold_shift_of_all_cells_V": {"mean": -0.301, "standard_error": 0.068, "cells": 117, "mean_from_the_stack_with_no_layer": 0.096}, "r2SCAN": {"vacuum_step_hafnia_less_silica_eV": -1.084, "slab_gap_eV": 1.748, "highest_filled_state_shares": {"O": 0.88, "Si": 0.0, "Hf": 0.05, "U": 0.07}, "lowest_empty_state_shares": {"O": 0.08, "Si": 0.0, "Hf": 0.0, "U": 0.92}, "threshold_shift_V": 0.384, "largest_force_left_eV_per_angstrom": 1.33, "dopants": {"U": {"effective_coordination_number": 4.11, "oxygen_bond_angstrom": 1.983, "share_of_its_oxygens_on_Si": 0.13, "share_of_its_oxygens_on_Hf": 0.46}}, "Si_O_Si_bridges": 42, "oxygens_on_one_Si": 12, "O_O_bonds": 0}, "structure_from_the_learned_potentials": {"cell_angstrom": [10.5, 10.5, 33.0], "elements": "O O O O O O Si Si O Si Si O Si Si O O O Si O O O O O Si O Si O O O O O O Si O O Si Si Si O Si O O O O Si O O O Si O O Si Si Si O Si O O O Si O Si O O O Si O O O Si O O O Hf O Hf O O Hf O O O O O Hf Hf O O O O O O Hf O Hf O O O O Hf O O O O O O Hf Hf Hf Hf O O Hf O O O Hf Hf O O O Hf O O O Hf Hf Hf O Hf O O O Hf Hf O O Hf O O O O O Hf O O O O O O O O O O O O O O O U O U O O U U U O O U O U U O U O O O U O O U O O O O O O O O O U", "tags": "010010110101110000001111100001100101110110010101000011100010001111111111211221122212122212112112111122211112121122222122212122222121121112112111111111111111111111111111111111111111111111111111", "positions_angstrom": [[6.141, 8.973, 7.534], [0.765, 7.578, 10.038], [9.391, 1.949, 9.293], [10.166, 5.298, 6.487], [3.194, 7.528, 10.545], [6.963, 2.756, 8.646], [8.34, 3.19, 9.429], [2.812, 1.894, 14.882], [1.742, 6.793, 5.715], [4.406, 8.542, 10.539], [8.683, 5.002, 7.094], [7.002, 1.5, 20.258], [7.211, 4.394, 11.842], [8.2, 9.407, 12.735], [5.403, 3.307, 6.688], [3.148, 7.397, 7.892], [1.824, 9.548, 8.217], [3.17, 6.574, 6.488], [3.683, 3.306, 8.666], [4.172, 9.455, 9.283], [4.459, 9.493, 11.835], [4.338, 4.515, 18.251], [6.719, 8.729, 12.603], [3.294, 4.089, 10.13], [5.658, 7.56, 10.22], [0.199, 6.823, 6.238], [8.494, 9.266, 6.81], [4.538, 7.1, 5.759], [6.724, 8.22, 5.238], [5.304, 1.96, 18.296], [8.61, 6.379, 18.25], [7.877, 6.436, 6.872], [0.592, 8.653, 8.804], [8.226, 10.404, 14.021], [10.077, 9.801, 9.287], [8.996, 0.337, 9.861], [3.082, 6.423, 13.388], [5.204, 8.885, 13.15], [7.638, 0.006, 9.048], [8.756, 6.497, 13.662], [1.884, 6.408, 12.255], [3.407, 5.007, 6.739], [8.854, 4.558, 8.667], [4.362, 5.186, 10.755], [5.357, 8.448, 6.177], [8.123, 5.232, 12.867], [4.016, 9.436, 6.519], [3.4, 1.992, 16.415], [8.147, 7.855, 6.028], [7.968, 3.675, 6.408], [6.979, 1.038, 6.7], [7.304, 10.127, 7.521], [4.254, 3.559, 12.753], [5.571, 5.969, 10.029], [5.314, 9.809, 14.464], [4.506, 4.257, 7.655], [0.11, 7.644, 7.64], [5.345, 5.358, 8.568], [6.927, 5.459, 10.669], [3.329, 9.028, 7.967], [9.567, 7.525, 5.26], [6.842, 2.643, 7.036], [8.083, 3.288, 11.034], [8.695, 10.302, 11.411], [7.199, 4.456, 17.227], [3.465, 8.744, 18.729], [0.422, 5.293, 17.798], [9.007, 7.949, 12.956], [3.372, 3.088, 11.414], [1.902, 6.606, 10.654], [10.158, 5.972, 14.256], [3.998, 2.428, 13.879], [10.331, 3.544, 27.76], [5.265, 0.336, 19.777], [10.281, 0.001, 24.085], [10.33, 10.234, 26.235], [5.08, 9.116, 25.947], [3.345, 2.523, 23.788], [5.114, 6.651, 23.657], [5.079, 6.394, 25.748], [5.08, 3.864, 25.938], [6.828, 3.545, 27.757], [6.84, 0.03, 24.026], [8.58, 9.12, 25.942], [3.307, 9.195, 22.337], [6.83, 4.983, 26.228], [10.332, 6.35, 27.7], [10.328, 1.101, 27.711], [6.211, 1.801, 15.683], [1.579, 9.114, 25.943], [10.347, 7.762, 23.916], [3.353, 5.255, 24.046], [1.579, 7.642, 27.332], [3.438, 8.632, 16.071], [3.334, 4.09, 22.267], [8.581, 3.869, 25.946], [8.582, 5.294, 22.163], [4.999, 2.809, 21.898], [3.713, 9.194, 20.282], [6.837, 9.172, 22.442], [5.088, 1.143, 25.751], [8.58, 6.397, 25.745], [3.327, 8.79, 27.762], [5.142, 8.106, 22.202], [1.742, 3.17, 18.465], [1.579, 0.024, 22.168], [5.039, 1.423, 23.562], [1.58, 2.395, 27.336], [8.548, 6.651, 23.686], [5.079, 7.644, 27.334], [1.602, 8.053, 22.104], [3.657, 4.917, 13.401], [10.332, 4.981, 26.228], [3.33, 6.348, 27.704], [1.584, 6.392, 25.746], [10.328, 8.792, 27.759], [3.33, 10.229, 26.234], [10.385, 9.177, 22.412], [6.829, 6.351, 27.703], [6.83, 8.793, 27.76], [8.581, 1.149, 25.751], [1.618, 1.394, 23.604], [1.582, 3.862, 25.942], [10.284, 5.229, 24.116], [3.331, 3.542, 27.759], [3.331, 4.98, 26.229], [8.579, 7.647, 27.33], [5.081, 2.397, 27.333], [3.332, 1.1, 27.703], [8.613, 1.408, 23.627], [1.576, 1.142, 25.753], [10.349, 2.531, 23.847], [2.005, 9.458, 18.246], [6.83, 10.235, 26.235], [2.449, 5.297, 18.717], [9.838, 3.843, 15.867], [3.346, 7.788, 23.886], [8.58, 2.396, 27.337], [3.406, 10.497, 24.039], [6.922, 9.532, 20.297], [6.834, 1.102, 27.711], [1.59, 2.803, 22.025], [3.254, 7.172, 18.486], [1.606, 6.716, 23.689], [8.682, 2.756, 21.974], [8.889, 1.138, 16.234], [0.988, 6.811, 19.71], [7.716, 6.552, 14.974], [10.23, 4.335, 20.258], [5.851, 6.83, 18.166], [5.877, 3.719, 12.495], [2.53, 4.788, 16.474], [5.07, 0.169, 21.944], [4.372, 7.464, 13.349], [5.27, 4.91, 15.769], [6.828, 7.78, 24.006], [8.682, 0.114, 22.061], [2.205, 6.755, 14.687], [6.943, 8.62, 16.339], [10.394, 4.033, 22.206], [0.702, 7.544, 16.611], [9.871, 1.489, 14.783], [9.974, 9.053, 20.338], [0.186, 9.616, 14.81], [8.96, 4.459, 18.473], [5.172, 3.353, 16.978], [0.025, 7.932, 18.622], [3.0, 4.668, 20.425], [8.541, 8.088, 22.23], [0.887, 5.041, 15.618], [6.827, 5.248, 24.062], [6.796, 3.96, 21.959], [6.509, 10.458, 16.119], [7.216, 0.231, 17.951], [8.552, 0.321, 19.803], [8.885, 2.66, 18.479], [6.819, 2.562, 23.658], [1.503, 5.334, 22.257], [6.685, 6.476, 16.658], [0.913, 0.896, 16.76], [1.999, 5.103, 9.951], [1.95, 1.282, 18.32], [2.497, 0.337, 14.555], [10.109, 1.888, 13.077], [10.319, 1.007, 19.616], [1.459, 2.801, 14.764], [3.254, 1.232, 19.723], [9.461, 9.199, 17.846], [7.173, 4.39, 20.13], [5.128, 5.314, 22.102], [4.68, 9.703, 18.115], [1.779, 9.047, 15.55]]}, "structure_after_r2SCAN": {"cell_angstrom": [10.5, 10.5, 33.0], "elements": "O O O O O O Si Si O Si Si O Si Si O O O Si O O O O O Si O Si O O O O O O Si O O Si Si Si O Si O O O O Si O O O Si O O Si Si Si O Si O O O Si O Si O O O Si O O O Si O O O Hf O Hf O O Hf O O O O O Hf Hf O O O O O O Hf O Hf O O O O Hf O O O O O O Hf Hf Hf Hf O O Hf O O O Hf Hf O O O Hf O O O Hf Hf Hf O Hf O O O Hf Hf O O Hf O O O O O Hf O O O O O O O O O O O O O O O U O U O O U U U O O U O U U O U O O O U O O U O O O O O O O O O U", "tags": "010010110101110000001111100001100101110110010101000011100010001111111111211221122212122212112112111122211112121122222122212122222121121112112111111111111111111111111111111111111111111111111111", "positions_angstrom": [[6.141, 8.973, 7.534], [0.845, 7.606, 10.049], [9.391, 1.949, 9.293], [10.166, 5.298, 6.487], [3.303, 7.53, 10.557], [6.963, 2.756, 8.646], [8.342, 3.189, 9.431], [2.896, 1.88, 14.934], [1.742, 6.793, 5.715], [4.516, 8.539, 10.503], [8.683, 5.002, 7.094], [7.504, 1.186, 20.048], [7.274, 4.405, 11.886], [8.372, 9.22, 12.677], [5.403, 3.307, 6.688], [3.148, 7.397, 7.892], [1.824, 9.548, 8.217], [3.17, 6.574, 6.488], [3.683, 3.306, 8.666], [4.172, 9.455, 9.283], [4.675, 9.514, 11.773], [4.787, 4.122, 18.126], [6.875, 8.577, 12.677], [3.343, 4.102, 10.149], [5.754, 7.557, 10.149], [0.199, 6.823, 6.238], [8.494, 9.266, 6.81], [4.538, 7.1, 5.759], [6.724, 8.22, 5.238], [5.729, 1.46, 18.051], [9.104, 6.048, 18.441], [7.877, 6.436, 6.872], [0.592, 8.653, 8.804], [8.515, 10.198, 13.976], [10.077, 9.801, 9.287], [8.997, 0.325, 9.856], [3.204, 6.496, 13.403], [5.355, 8.884, 13.101], [7.638, 0.006, 9.048], [9.129, 6.34, 13.635], [1.993, 6.51, 12.301], [3.407, 5.007, 6.739], [8.854, 4.558, 8.667], [4.442, 5.179, 10.774], [5.357, 8.448, 6.177], [8.244, 5.164, 12.927], [4.016, 9.436, 6.519], [3.677, 1.782, 16.368], [8.147, 7.855, 6.028], [7.968, 3.675, 6.408], [6.979, 1.038, 6.7], [7.304, 10.127, 7.521], [4.303, 3.604, 12.782], [5.642, 5.958, 10.025], [5.415, 9.961, 14.327], [4.506, 4.257, 7.655], [0.11, 7.644, 7.64], [5.345, 5.358, 8.568], [6.988, 5.48, 10.721], [3.329, 9.028, 7.967], [9.567, 7.525, 5.26], [6.842, 2.643, 7.036], [8.094, 3.278, 11.041], [8.682, 10.206, 11.369], [7.508, 4.118, 17.474], [3.929, 8.406, 18.828], [0.976, 4.941, 17.986], [9.216, 7.785, 12.846], [3.418, 3.122, 11.45], [1.985, 6.652, 10.693], [10.575, 5.744, 14.043], [4.022, 2.457, 13.898], [10.891, 3.248, 27.822], [5.723, 0.074, 19.836], [10.812, -0.277, 24.136], [10.89, 9.939, 26.297], [5.64, 8.821, 26.009], [3.908, 2.248, 23.842], [5.643, 6.399, 23.727], [5.639, 6.099, 25.81], [5.64, 3.569, 26.0], [7.388, 3.25, 27.82], [7.401, -0.274, 24.075], [9.14, 8.824, 26.004], [3.852, 8.907, 22.417], [7.39, 4.688, 26.29], [10.892, 6.055, 27.762], [10.888, 0.806, 27.774], [6.586, 1.716, 15.618], [2.139, 8.819, 26.005], [10.906, 7.484, 23.996], [3.9, 4.976, 24.091], [2.139, 7.347, 27.394], [3.749, 8.978, 16.069], [3.887, 3.812, 22.298], [9.141, 3.574, 26.008], [9.166, 5.064, 22.216], [5.591, 2.554, 21.983], [4.241, 8.867, 20.365], [7.392, 8.897, 22.484], [5.648, 0.848, 25.813], [9.14, 6.101, 25.807], [3.887, 8.495, 27.824], [5.693, 7.848, 22.27], [2.32, 2.864, 18.526], [2.134, -0.251, 22.24], [5.596, 1.146, 23.631], [2.14, 2.1, 27.398], [9.126, 6.405, 23.752], [5.639, 7.348, 27.397], [2.149, 7.773, 22.194], [3.732, 4.972, 13.446], [10.892, 4.686, 26.291], [3.89, 6.052, 27.766], [2.144, 6.096, 25.808], [10.888, 8.496, 27.821], [3.89, 9.933, 26.296], [10.949, 8.911, 22.505], [7.389, 6.056, 27.765], [7.39, 8.497, 27.822], [9.141, 0.854, 25.813], [2.189, 1.12, 23.67], [2.142, 3.567, 26.004], [10.859, 4.943, 24.159], [3.891, 3.246, 27.821], [3.891, 4.685, 26.291], [9.139, 7.351, 27.392], [5.641, 2.102, 27.395], [3.892, 0.804, 27.765], [9.143, 1.115, 23.693], [2.136, 0.847, 25.816], [10.901, 2.24, 23.89], [2.431, 9.084, 18.433], [7.39, 9.939, 26.298], [2.983, 5.005, 18.76], [9.861, 4.371, 16.195], [3.896, 7.514, 23.964], [9.14, 2.101, 27.399], [3.977, 10.219, 24.09], [7.493, 9.255, 20.231], [7.394, 0.806, 27.773], [2.15, 2.524, 22.09], [3.811, 6.864, 18.439], [2.168, 6.411, 23.747], [9.174, 2.499, 22.085], [9.531, 1.327, 15.95], [1.594, 6.534, 19.794], [8.34, 6.513, 15.094], [10.756, 3.922, 20.328], [6.424, 6.58, 18.249], [5.93, 3.75, 12.546], [2.907, 4.804, 16.37], [5.662, -0.095, 21.973], [4.504, 7.502, 13.311], [5.907, 4.868, 15.755], [7.388, 7.494, 24.046], [9.176, -0.13, 22.07], [2.445, 6.933, 14.749], [6.607, 8.243, 16.055], [10.935, 3.743, 22.28], [1.045, 7.23, 16.776], [10.345, 1.007, 14.392], [10.539, 8.798, 20.44], [0.319, 9.223, 14.99], [9.402, 4.135, 18.554], [5.642, 3.061, 16.835], [0.478, 7.614, 18.785], [3.624, 4.385, 20.437], [9.106, 7.827, 22.292], [1.133, 5.021, 15.807], [7.389, 4.946, 24.095], [7.347, 3.76, 22.142], [6.429, 10.188, 16.147], [7.69, -0.202, 17.536], [9.084, 0.015, 19.785], [9.384, 2.328, 18.484], [7.36, 2.262, 23.789], [2.058, 5.051, 22.28], [7.217, 6.214, 16.712], [1.386, 0.466, 17.018], [2.064, 5.139, 10.01], [2.491, 0.967, 18.441], [2.276, 0.406, 14.524], [10.842, 1.005, 12.685], [10.827, 0.724, 19.732], [1.522, 2.791, 14.964], [3.819, 0.996, 19.854], [9.848, 8.9, 18.039], [7.678, 4.055, 20.283], [5.669, 5.078, 22.168], [5.098, 9.422, 18.2], [1.997, 8.935, 15.679]]}, "run_times": ["melt and quench of 2 cells with the learned potential PET-MAD, 64 runs (192 atoms): 3,184 to 7,906 s each on 4 vCPUs (AMD EPYC, Intel Xeon).", "r²SCAN relaxation, 128 runs (192 atoms): 1,016 to 10,690 s each on 16 vCPUs (AMD EPYC, Intel Xeon).", "HSE06 single point, 4 runs (192 atoms): 844 to 1,442 s each on 16 vCPUs (AMD EPYC)."]}